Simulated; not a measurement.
{"formula": "SrMgBiH", "space_group": "P4/nmm", "property": "effective masses", "method": {"name": "r²SCAN without spin–orbit coupling or phonons, as the bare bands' conductivity masses, averaged over each edge's carriers at 300 K", "program": "The DFT code and BoltzTraP2 26.3.1", "known_error": "In our tests on two lead chalcogenides, of whose gaps spin–orbit coupling takes much, masses without it were about four times the measured ones or more."}, "notes": ["A carrier's mass is the harmonic mean over directions.", "The distance to the next band is the least at one k-point, among the states within 0.1 eV of the edge.", "The remaining notes are on the crystal's structure and ground state.", "Without spin–orbit coupling, the gap in r²SCAN of a compound of Pb, Bi or Po can be far wider than the real one, as it is in PbTe and Bi₂Te₃.", "With spin–orbit coupling a gap in r²SCAN is usually too narrow, so it needn't be nearer the real one than the gap without."], "structure": {"origin_choice": 2, "cell": {"a": 4.566, "c": 9.28}, "sites": [["Sr", "2c", 0.25, 0.25, 0.3761], ["Mg", "2a", 0.75, 0.25, 0], ["Bi", "2c", 0.25, 0.25, 0.8011], ["H", "2b", 0.75, 0.25, 0.5]], "relaxed_in": "r²SCAN", "starting_structure": "a calculated one from the Alexandria database"}, "values": {"electron_mass_mₑ": 0.35, "electron_masses_by_direction_mₑ": {"in the ab plane": 0.39, "along c": 0.29}, "electron_density_of_states_mass_mₑ": 0.56, "effective_density_of_conduction_states_at_300_K_per_cm3": 1e+19, "conduction_bottom_at": "M", "distance_to_the_next_conduction_band_eV": 0.0, "hole_mass_mₑ": 0.39, "hole_masses_by_direction_mₑ": {"in the ab plane": 0.94, "along c": 0.18}, "hole_density_of_states_mass_mₑ": 0.54, "effective_density_of_valence_states_at_300_K_per_cm3": 1e+19, "valence_top_at": "Z", "distance_to_the_next_valence_band_eV": 0.11}, "ground_state": {"method": "r²SCAN", "program": "dft", "energy_above_hull_meV_per_atom": 0, "magnetic_order": "none"}, "notes_on_the_results": {"notes": ["Spin–orbit coupling, which is left out, takes much of HSE06's least direct gap, so the real masses may be far from these, and even several times lighter.", "Two bands meet at the conduction bottom, to within 5 meV."]}, "run_times": {"this_property": ["r²SCAN single point with band energies (8 atoms, 128 k-points, bands at 40 k-points): 16 s on 4 vCPUs (Intel Xeon).", "r²SCAN single point with band energies, 5 runs (8 atoms, 128 k-points): from 5 s (bands at 252 k-points) to 14 s (bands at 320 k-points) on 16 vCPUs, summing to 42 s.", "BoltzTraP2, band interpolation and Boltzmann transport (8 atoms, 5 bands, 622 irreducible k-points): 21 s on 4 vCPUs (AMD EPYC).", "Together these used 14 vCPU-minutes."]}}